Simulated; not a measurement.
{"material": "amorphous SiO₂/largely crystalline HfO₂ with an oxide layer of 75% Th and 25% Mg", "family": "dipole layers between amorphous silica and largely crystalline hafnia", "design": {"dopant": "Th", "codopant": "Mg", "share": 25}, "added_cations_1e14_per_cm2": {"Mg": 1.81, "Th": 5.44}, "method": "Learned potentials made this structure. NEP89 quenched the two films, and PET-MAD relaxed them, and then, with every mass set to 25 u, melted the middle of the stack at 5000 K, held it at 3200 K for 4.5 ps, cooled it to 1400 K in 9 ps and then to 100 K, and relaxed it. r²SCAN at 500 eV (PAW, Γ point, dipole correction) then relaxed it for up to 12 steps, towards 0.12 eV/Å. Atoms tagged 0 stayed where the potentials put them, and those tagged 2 moved as one body. The undoped stacks' and crystalline oxides' values were calculated beforehand in the DFT code, with the same PAW files. A threshold shift is the vacuum step of a blank, which is the same stack with a layer of HfO₂, less this stack's.", "check_against_measurements": "This method missed its check: for six elements, differences between mean shifts were 0.32 V off, where 0.25 was allowed and predicting no change gives 0.44. That supports a large change's direction, and not its size. The other quantities are unchecked. No measured shift was compared for Th.", "limits": "There is no silicon channel, gate metal or fixed charge, and the layer was put at the interface by hand. The potentials have no explicit long-range electrostatics. PET-MAD's energies favour large dipoles more than r²SCAN's do, so it probably exaggerates differences between layers. The slab's free faces can set its gap. The melt's height is fixed by an assumed volume for each oxide, which the added thickness mostly repeats.", "note": "This is one small glass. Its step scatters from glass to glass by 0.6 to 1.2 V, depending on the layer, so only the mean of many is a prediction. A state's shares are as the DFT code divides it among the atoms, and another division would give other shares.", "zero_of_the_shifts": "The blank only adds HfO₂ to HfO₂, which should shift nothing, yet its vacuum step lies 0.26 ± 0.05 V from that of the stack with no layer, for an unknown cause. So the zero of these shifts is unsure by about that much, and those from the blank were mostly more negative than the measured ones.", "threshold_shift_of_all_cells_V": {"mean": -0.426, "standard_error": 0.066, "cells": 126, "mean_from_the_stack_with_no_layer": -0.151}, "r2SCAN": {"vacuum_step_hafnia_less_silica_eV": -0.582, "slab_gap_eV": 4.179, "highest_filled_state_shares": {"Si": 0.0, "O": 0.95, "Hf": 0.05, "Th": 0.0, "Mg": 0.0}, "lowest_empty_state_shares": {"Si": 0.04, "O": 0.5, "Hf": 0.1, "Th": 0.35, "Mg": 0.01}, "threshold_shift_V": -0.27, "largest_force_left_eV_per_angstrom": 0.105, "dopants": {"Mg": {"effective_coordination_number": 4.65, "oxygen_bond_angstrom": 2.022, "share_of_its_oxygens_on_Si": 0.6, "share_of_its_oxygens_on_Hf": 0.4}, "Th": {"effective_coordination_number": 5.77, "oxygen_bond_angstrom": 2.349, "share_of_its_oxygens_on_Si": 0.7, "share_of_its_oxygens_on_Hf": 0.26}}, "Si_O_Si_bridges": 37, "oxygens_on_one_Si": 22, "O_O_bonds": 0}, "structure_from_the_learned_potentials": {"cell_angstrom": [10.5, 10.5, 29.0], "elements": "Si O Si O O O O O O Si O O O O Si Si O Si O Si O O O O Si O Si Si O O Si O O Si Si Si O O O Si O Si O O O Si Si Si Si O O O O O O O O O O O Si Si O O Si O O Si O O O O O O O Hf Hf O O Hf O O O Hf O O Hf O Hf O O Hf O Hf O O Hf Hf O O Hf O O Hf O O O O Hf Hf Hf O O O O O Hf O Hf O O O O O O O O Hf Hf O O O Hf Hf Hf O O O O O O Hf Hf O O O O O O Th Mg Mg Th Th O O Th Th Th O O O O O O O", "tags": "0001010000110101000111100111100111110110010100100001100100011101111000111121211111212121212121111122121121212222111221222221121112212212122212221111111111111111111111", "positions_angstrom": [[9.522, 5.212, 6.272], [1.116, 10.161, 7.483], [8.882, 2.516, 6.266], [4.64, 8.102, 10.091], [2.77, 6.05, 5.44], [1.73, 10.047, 16.5], [8.828, 3.955, 5.489], [6.67, 3.954, 8.838], [2.35, 8.626, 5.558], [1.227, 9.735, 5.893], [10.467, 2.381, 14.331], [7.835, 6.117, 11.471], [7.623, 1.512, 5.999], [3.679, 6.922, 12.411], [9.323, 7.994, 6.212], [3.218, 4.429, 9.03], [2.025, 3.406, 5.178], [4.542, 7.228, 8.723], [2.175, 1.933, 7.228], [1.951, 9.721, 10.607], [8.252, 8.546, 19.472], [8.044, 0.442, 10.878], [0.806, 10.339, 11.523], [5.944, 7.46, 7.904], [6.15, 8.318, 6.524], [5.369, 9.022, 12.608], [8.362, 7.572, 11.04], [10.466, 8.217, 9.207], [2.6, 0.285, 9.529], [8.635, 5.38, 7.64], [1.447, 2.0, 5.771], [7.579, 8.56, 9.963], [6.068, 2.457, 10.826], [6.175, 8.443, 16.417], [0.402, 3.249, 10.025], [1.28, 9.087, 15.309], [1.71, 0.561, 5.05], [4.149, 3.127, 9.299], [3.12, 9.412, 11.69], [3.375, 7.465, 6.008], [9.518, 6.581, 5.43], [6.348, 2.698, 12.411], [7.717, 8.217, 6.104], [4.116, 5.752, 9.361], [3.365, 7.484, 7.634], [2.111, 4.739, 6.154], [1.553, 2.799, 14.12], [8.258, 4.146, 8.615], [6.875, 0.624, 7.165], [3.033, 4.495, 7.449], [9.944, 7.774, 7.718], [8.431, 8.54, 12.381], [0.146, 2.913, 11.588], [5.924, 9.937, 6.617], [8.842, 2.826, 7.864], [9.88, 9.693, 9.491], [4.935, 7.755, 5.553], [0.576, 4.932, 6.652], [10.242, 9.147, 5.524], [1.513, 8.396, 9.715], [8.306, 10.004, 9.584], [5.706, 2.706, 9.276], [5.98, 1.523, 8.157], [9.791, 7.22, 10.304], [4.282, 8.236, 11.684], [9.417, 4.125, 9.85], [2.693, 6.629, 18.025], [1.67, 0.915, 8.381], [10.326, 1.927, 5.894], [8.086, 10.448, 8.01], [0.576, 1.874, 9.18], [1.559, 4.279, 13.466], [2.638, 8.774, 14.434], [2.377, 1.582, 13.43], [1.455, 4.612, 23.945], [1.635, 10.455, 18.487], [8.46, 6.057, 22.415], [1.502, 1.09, 20.255], [7.761, 8.63, 16.147], [9.906, 7.599, 19.834], [0.122, 1.336, 18.049], [3.38, 1.302, 18.245], [6.703, 2.222, 21.939], [10.152, 2.222, 19.806], [1.448, 2.169, 23.882], [5.934, 3.896, 16.083], [3.203, 3.465, 23.522], [1.457, 6.342, 20.29], [6.705, 3.472, 23.526], [8.481, 1.138, 20.32], [4.958, 9.863, 23.942], [3.149, 2.683, 19.762], [10.202, 7.464, 21.924], [3.128, 7.492, 19.718], [0.878, 8.858, 19.31], [4.906, 6.644, 20.174], [5.954, 5.319, 14.743], [4.979, 10.45, 18.36], [6.708, 10.192, 22.128], [8.46, 9.869, 23.94], [6.728, 2.242, 19.815], [3.208, 4.936, 22.13], [10.047, 6.268, 18.325], [6.844, 7.128, 19.537], [10.204, 10.191, 22.118], [0.705, 7.576, 15.57], [3.202, 2.214, 21.934], [3.097, 3.972, 18.106], [4.958, 0.806, 22.42], [10.208, 8.718, 23.508], [1.455, 0.803, 22.407], [10.196, 2.218, 21.928], [3.414, 9.361, 19.039], [8.49, 3.036, 16.416], [7.202, 5.968, 17.939], [8.456, 2.176, 23.891], [4.958, 6.054, 22.418], [7.958, 5.697, 14.386], [3.209, 8.717, 23.512], [6.718, 7.47, 21.933], [3.211, 7.463, 21.929], [3.21, 10.188, 22.121], [4.952, 4.615, 23.95], [10.457, 6.473, 13.221], [8.418, 6.134, 20.37], [1.457, 7.421, 23.877], [5.046, 3.298, 19.887], [1.372, 5.219, 18.487], [8.706, 4.702, 17.737], [8.467, 7.426, 23.89], [6.707, 4.942, 22.136], [6.472, 1.36, 17.921], [8.456, 0.81, 22.413], [1.457, 6.049, 22.411], [3.847, 3.47, 16.344], [4.95, 2.172, 23.895], [1.256, 3.629, 19.836], [4.963, 7.422, 23.888], [8.457, 4.62, 23.946], [10.206, 4.936, 22.126], [8.484, 3.445, 19.248], [6.713, 8.719, 23.518], [10.203, 3.466, 23.518], [1.458, 9.863, 23.932], [1.743, 4.202, 9.755], [5.78, 1.308, 13.097], [3.806, 5.076, 15.106], [5.841, 8.499, 18.05], [8.031, 0.245, 14.044], [6.955, 1.663, 15.684], [6.969, 10.098, 12.406], [0.012, 2.487, 16.396], [9.248, 4.725, 12.56], [3.967, 0.134, 14.035], [7.971, 2.772, 12.706], [0.086, 9.732, 14.397], [9.795, 0.852, 12.685], [2.211, 6.348, 14.007], [9.044, 7.899, 14.529], [5.316, 0.669, 20.178], [5.416, 9.892, 16.03], [2.03, 2.876, 15.682], [5.669, 7.196, 15.51], [5.787, 4.036, 13.139], [0.164, 4.223, 17.213], [4.574, 1.752, 15.539]]}, "structure_after_r2SCAN": {"cell_angstrom": [10.5, 10.5, 29.0], "elements": "Si O Si O O O O O O Si O O O O Si Si O Si O Si O O O O Si O Si Si O O Si O O Si Si Si O O O Si O Si O O O Si Si Si Si O O O O O O O O O O O Si Si O O Si O O Si O O O O O O O Hf Hf O O Hf O O O Hf O O Hf O Hf O O Hf O Hf O O Hf Hf O O Hf O O Hf O O O O Hf Hf Hf O O O O O Hf O Hf O O O O O O O O Hf Hf O O O Hf Hf Hf O O O O O O Hf Hf O O O O O O Th Mg Mg Th Th O O Th Th Th O O O O O O O", "tags": "0001010000110101000111100111100111110110010100100001100100011101111000111121211111212121212121111122121121212222111221222221121112212212122212221111111111111111111111", "positions_angstrom": [[9.522, 5.212, 6.272], [1.116, 10.161, 7.483], [8.882, 2.516, 6.266], [4.727, 8.114, 10.053], [2.77, 6.05, 5.44], [2.023, 10.079, 16.145], [8.828, 3.955, 5.489], [6.67, 3.954, 8.838], [2.35, 8.626, 5.558], [1.227, 9.735, 5.893], [10.587, 2.335, 14.098], [7.942, 6.002, 11.403], [7.623, 1.512, 5.999], [3.759, 6.834, 12.282], [9.323, 7.994, 6.212], [3.226, 4.427, 9.028], [2.025, 3.406, 5.178], [4.542, 7.228, 8.723], [2.175, 1.933, 7.228], [2.042, 9.674, 10.548], [8.341, 8.394, 19.173], [8.044, 0.343, 10.837], [0.875, 10.194, 11.475], [5.944, 7.46, 7.904], [6.15, 8.318, 6.524], [5.432, 8.935, 12.583], [8.446, 7.462, 10.981], [10.526, 8.203, 9.187], [2.632, 0.3, 9.505], [8.635, 5.38, 7.64], [1.447, 2.0, 5.771], [7.661, 8.442, 9.893], [6.118, 2.376, 10.766], [6.232, 8.349, 16.2], [0.408, 3.233, 9.963], [1.407, 9.041, 15.093], [1.71, 0.561, 5.05], [4.16, 3.13, 9.3], [3.226, 9.375, 11.602], [3.375, 7.465, 6.008], [9.518, 6.581, 5.43], [6.441, 2.614, 12.33], [7.717, 8.217, 6.104], [4.105, 5.759, 9.362], [3.365, 7.484, 7.634], [2.111, 4.739, 6.154], [1.676, 2.743, 13.857], [8.258, 4.146, 8.615], [6.875, 0.624, 7.165], [3.033, 4.495, 7.449], [9.944, 7.774, 7.718], [8.499, 8.427, 12.318], [0.175, 2.832, 11.502], [5.924, 9.937, 6.617], [8.842, 2.826, 7.864], [9.915, 9.668, 9.466], [4.935, 7.755, 5.553], [0.576, 4.932, 6.652], [10.242, 9.147, 5.524], [1.594, 8.373, 9.631], [8.33, 9.921, 9.547], [5.711, 2.703, 9.256], [5.98, 1.523, 8.157], [9.906, 7.176, 10.281], [4.356, 8.179, 11.64], [9.444, 4.112, 9.818], [2.812, 6.489, 17.654], [1.67, 0.915, 8.381], [10.326, 1.927, 5.894], [8.086, 10.448, 8.01], [0.548, 1.854, 9.127], [1.646, 4.234, 13.232], [2.692, 8.649, 14.158], [2.486, 1.551, 13.134], [1.583, 4.423, 23.589], [1.752, 10.342, 18.169], [8.588, 5.868, 22.059], [1.616, 0.938, 19.919], [7.81, 8.609, 16.006], [10.01, 7.47, 19.492], [0.241, 1.208, 17.713], [3.498, 1.189, 17.962], [6.831, 2.032, 21.583], [10.255, 2.083, 19.468], [1.576, 1.98, 23.526], [6.057, 3.781, 15.932], [3.332, 3.275, 23.166], [1.598, 6.216, 19.934], [6.833, 3.282, 23.17], [8.606, 0.979, 19.974], [5.086, 9.674, 23.586], [3.263, 2.554, 19.466], [10.33, 7.275, 21.568], [3.286, 7.318, 19.351], [0.903, 8.746, 18.861], [5.029, 6.44, 19.837], [6.085, 5.225, 14.63], [5.059, 10.316, 18.08], [6.836, 10.002, 21.772], [8.589, 9.68, 23.584], [6.864, 2.092, 19.48], [3.336, 4.746, 21.774], [10.152, 6.141, 17.993], [6.962, 6.957, 19.211], [10.333, 10.001, 21.762], [0.813, 7.579, 15.494], [3.331, 2.025, 21.578], [3.21, 3.872, 17.863], [5.086, 0.617, 22.064], [10.336, 8.529, 23.152], [1.584, 0.614, 22.051], [10.325, 2.029, 21.572], [3.484, 9.221, 18.753], [8.625, 2.913, 16.118], [7.319, 5.867, 17.556], [8.584, 1.987, 23.535], [5.086, 5.864, 22.062], [8.118, 5.587, 14.354], [3.337, 8.527, 23.156], [6.846, 7.28, 21.577], [3.34, 7.274, 21.573], [3.338, 9.998, 21.765], [5.08, 4.426, 23.594], [10.551, 6.404, 13.19], [8.537, 5.952, 20.005], [1.586, 7.232, 23.521], [5.175, 3.139, 19.554], [1.476, 5.09, 18.159], [8.819, 4.589, 17.394], [8.596, 7.236, 23.534], [6.835, 4.753, 21.78], [6.596, 1.177, 17.652], [8.584, 0.621, 22.057], [1.585, 5.86, 22.055], [3.984, 3.363, 16.129], [5.079, 1.982, 23.539], [1.332, 3.491, 19.505], [5.091, 7.233, 23.532], [8.585, 4.43, 23.59], [10.335, 4.747, 21.77], [8.61, 3.3, 18.904], [6.841, 8.53, 23.162], [10.331, 3.276, 23.162], [1.587, 9.674, 23.576], [1.742, 4.189, 9.725], [5.898, 1.222, 13.02], [3.952, 4.983, 14.918], [5.875, 8.335, 17.819], [8.142, 0.108, 13.93], [7.072, 1.528, 15.447], [7.033, 9.969, 12.363], [0.138, 2.379, 16.114], [9.377, 4.616, 12.555], [3.998, 0.08, 13.912], [8.057, 2.672, 12.643], [0.175, 9.688, 14.254], [9.847, 0.753, 12.553], [2.317, 6.271, 13.902], [9.153, 7.819, 14.473], [5.424, 0.513, 19.886], [5.433, 9.762, 15.827], [2.183, 2.796, 15.407], [5.763, 7.129, 15.255], [5.895, 3.973, 13.018], [0.291, 4.154, 16.821], [4.702, 1.645, 15.37]]}, "run_times": ["melt and quench of 2 cells with the learned potential PET-MAD, 64 runs (166 atoms): 3,061 to 6,061 s each on 4 vCPUs (AMD EPYC, Intel Xeon).", "r²SCAN relaxation, 127 runs (166 atoms): 162 to 914 s each on 16 vCPUs (AMD EPYC, Intel Xeon).", "HSE06 single point, 4 runs (166 atoms): 492 to 948 s each on 16 vCPUs (AMD EPYC, Intel Xeon)."]}